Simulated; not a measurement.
{"formula": "Na2CoV2O4F6·2H2O", "space_group": "P2_1/c", "property": "refractive index and optical absorption", "method": {"name": "r²SCAN+U by independent particles, moved to HSE06's gap, without excitons, local fields, phonons or spin–orbit coupling", "program": "dft", "known_error": "We have no test on magnets, and in our tests on 54 other crystals with direct gaps over 1.2 eV, it missed the refractive index measured below the gap by 3% on average."}, "notes": ["In a magnet one shift for all transitions is crude, and those within an ion's own shell, which colour many such crystals, are missing.", "The onsets share the error of HSE06's gap. In our tests on 44 magnetic insulators of 3d metals, HSE06 missed the measured gap, mostly an edge of absorption, by 0.7 eV on average, and was usually too wide.", "Coordinates of k are in the reciprocal axes of the conventional cell.", "The remaining notes are on the crystal's structure and ground state.", "In our tests on oxides, the gap in r²SCAN with a U missed measured ones by 0.5 eV on average, and was about as often too wide as too narrow.", "r²SCAN+U can choose the wrong magnetic order, or give one to a crystal that really has none."], "caution": "The crystal's structure or ground state is in some doubt; see the notes after the results.", "values": {"refractive_index_at_long_wavelengths": 1.79, "electronic_permittivity": 3.2, "refractive_index_at_589_nm": 1.85, "refractive_index_at_589_nm_by_polarisation": {"at 3° from c": 1.64, "nearly perpendicular to the bc plane": 1.84, "along b": 2.04}, "birefringence_at_long_wavelengths": 0.337, "birefringence_at_589_nm": 0.399, "abbe_number": 17, "onset_of_direct_absorption_at_1_per_μm_eV": 3.51, "onset_above_band_gap_eV": 0.11, "onset_of_direct_absorption_at_10_per_μm_eV": 3.87, "direct_absorption_at_589_nm_per_μm": 0, "efficiency_of_an_ideal_solar_cell_0.5_μm_thick_by_direct_absorption_percent": 1.2}, "structure": {"cell": {"a": 8.241, "b": 5.223, "c": 10.24, "beta": 90.12}, "sites": [["Na", "4e", 0.4605, 0.0455, 0.8361], ["Co", "2a", 0, 0, 0], ["V", "4e", 0.2891, 0.5296, 0.9931], ["O", "4e", 0.048, 0.5514, 0.7017], ["O", "4e", 0.1431, 0.1754, 0.516], ["O", "4e", 0.2026, 0.6972, 0.4501], ["H", "4e", 0.0148, 0.718, 0.7361], ["H", "4e", 0.1625, 0.5379, 0.725], ["F", "4e", 0.3372, 0.0715, 0.3185], ["F", "4e", 0.3303, 0.6244, 0.1643], ["F", "4e", 0.4746, 0.2238, 0.5308]], "relaxed_in": "r²SCAN+U (U = 2.3 eV on Co and 1 eV on V)", "starting_structure": "a calculated one from the Materials Project"}, "ground_state": {"method": "r²SCAN+U", "program": "dft", "energy_above_hull_meV_per_atom": 0, "magnetic_order": "ferromagnetic", "kind_of_order_is_decided_in_this_method": false}, "notes_on_the_results": {"notes": ["Every transition is moved up by 0.94 eV, which makes the least direct gap 3.49 eV, as in HSE06. The band gap in HSE06 is 3.39 eV, and without a phonon or the flip of a spin nothing is absorbed between the two.", "The transition across r²SCAN+U's least direct gap, at a point near k = (0.5, 0.47, 0), is weak: its Kane energy 2|p|²/m is 0.02 eV, as a mean over polarisations. Several states lie at each end, and the Kane energy is summed over those at one end. The first transition at that point whose mean Kane energy is 1 eV or more lies 1.93 eV higher.", "Some polarisation reaches 1 per μm at 3.49 eV, and at 4.29 eV all of them do, a spread of 0.80 eV. The first polarisation lies nearly perpendicular to the bc plane and the last at 12° from c, 70° apart.", "Up to 10 eV, the mean ε₂, smoothed by 0.1 eV, has 5 peaks, of which the lowest in energy and the most prominent are 1.8 at 4.1 eV, 1.6 at 4.7 eV, 3.9 at 5.5 eV and 2.7 at 6.6 eV.", "The remaining notes are on the crystal's structure and ground state.", "The magnetic order is undecided, since the lowest states are too close to rank with confidence."]}, "run_times": {"this_property": ["HSE06 single point with band energies (42 atoms, 18 k-points, bands at 7 k-points, spin-polarised): 93 s on 16 vCPUs (AMD EPYC).", "r²SCAN+U single point with independent-particle optics (42 atoms, 96 k-points, 48-point k-mesh for the optics, 281 bands, k·p interpolation between the k-points, spin-polarised): 1.9 min on 16 vCPUs (AMD EPYC).", "r²SCAN+U single point with independent-particle optics (42 atoms, 96 k-points, 1 k-point for the optics, 90 empty bands, spin-polarised): 5.1 min on 16 vCPUs (Intel Xeon).", "Together these used 2.3 vCPU-hours."]}}